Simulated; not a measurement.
{"formula": "CdZn4Te4Se", "space_group": "Imm2", "property": "point defect", "of": {"defect": "Li on Zn's site", "site": ["Zn", "4d", 0, 0.4032, 0.0313]}, "method": {"name": "r²SCAN+rVV10 supercell at one k-point, searched from several starting structures in PBEsol, corrected for its size, and set against HSE06's band edges", "program": "VASP 6.6.1, with our DFT code for the band edges and the permittivity, and pydefect 0.10.1 for the correction", "known_error": "Twenty-four acceptors' levels were 0.26 eV from measured ones on average, and mostly too deep; formation energies were 0.5 eV off for Schottky and Frenkel pairs, nearly all in halides, and a like calculation of neutral oxygen vacancies was 0.8 eV off."}, "notes": ["Charges from +1 to −1 were calculated, in a supercell of 50 atoms whose images lie 10.5 Å apart. There, at one mean-value k-point, away from Γ, VASP relaxed eleven defect structures with PBEsol, and then, with r²SCAN+rVV10, the best at each charge that the defect held. A relaxation stops, often at its first step in the second functional, once it is predicted to gain under 4 meV more in the first or 8 meV in the second, and that gain is counted. One that runs out of steps may have up to 50 meV left. The size correction (after Kumagai and Oba) uses a static permittivity of 10.3. Of two sites it is on the one that is lowest at a charge of −1, by 0.08 eV in PBEsol. Its other charges were started only there, and on another site its levels may differ.", "Only the nearest neighbours are listed, so longer bonds may be left out.", "The remaining notes are on the crystal's structure and ground state.", "The gap in r²SCAN+rVV10 is typically 20 to 30% too narrow, by our tests.", "With spin–orbit coupling a gap in r²SCAN+rVV10 is usually too narrow, so it needn't be nearer the real one than the gap without."], "caution": "Some of these results are doubtful; see the notes after them.", "structure": {"cell": {"a": 4.304, "b": 21.417, "c": 6.097}, "sites": [["Cd", "2a", 0, 0, 0], ["Zn", "4d", 0, 0.2029, 0.0334], ["Zn", "4d", 0, 0.4032, 0.0313], ["Te", "4d", 0, 0.1029, 0.2845], ["Te", "4d", 0, 0.3027, 0.2844], ["Se", "2b", 0, 0.5, 0.2459]], "relaxed_in": "r²SCAN+rVV10", "starting_structure": "a calculated one, made by putting other elements into a structure from the Materials Project or the Crystallography Open Database and relaxing it with the learned potential PET-OMat"}, "values": {"host_band_gap_eV": 2.03, "stable_charges": [0, -1], "transition_levels": [{"charges": "0/-1", "above_valence_band_eV": 0.04, "below_conduction_band_eV": 1.98, "kind": "shallow acceptor"}], "formation_energy_with_fermi_level_at_valence_band_top_eV": {"0": 0.99, "-1": 1.03}, "formation_energy_with_fermi_level_in_mid_gap_eV": 0.02, "growth_for_these_energies": {"favours_the_defect": "most", "chemical_potentials_from_elements_at_0_K_eV": {"Li": -1.84, "Zn": -1.07}, "in_equilibrium_with": ["the phases into which the crystal would decompose, in its place", "elemental Te", "solid ZnSe from the Materials Project", "solid ZnTe from the Materials Project", "solid Li₂Se from the Materials Project"]}}, "ground_state": {"method": "r²SCAN+rVV10", "program": "our DFT code", "energy_above_hull_meV_per_atom": 13, "magnetic_order": "none"}, "notes_on_the_results": {"notes": ["Aligned by the mean electrostatic potential, HSE06's valence-band top lies 0.26 eV below r²SCAN+rVV10's, and its conduction-band bottom 0.22 eV above r²SCAN+rVV10's, whose gap is 1.55 eV with the supercell's settings. These values leave out spin–orbit coupling, which narrows the ground state's gap by 0.23 eV. Unless it is said below, a deep level stays put while those edges move, so its depth changes by that edge's shift.", "The level (0/−1) is shallow: no deeper state of its hole was found by a search that began in PBEsol, and a hydrogen-like model with a calculated band mass of 0.35 free-electron masses binds it by roughly 0.045 eV.", "At a charge of −1, it has 1 Se at 2.45 Å and 3 Te at 2.67 Å, where Zn had 1 Se at 2.45 Å and 3 Te at 2.64 Å.", "These energies put the crystal 13 meV per atom above its competing phases of other formulas, which is within the functional's error, so it is taken as level with them, which narrows the chemical potentials' range or fixes them.", "With the Fermi level at the valence-band top, the formation energy is 2.61 eV at a charge of +1. By these runs that charge is never stable, and in a larger cell the defect may not keep it.", "With the Fermi level less than 1.00 eV below the conduction-band bottom its energy is below zero, so it would form until it had pushed the Fermi level back."]}, "run_times": {"this_property": ["Our DFT code, r²SCAN single point, 2 runs (10 atoms): 8 s (36 k-points) and 19 s (200 k-points) on 4 vCPUs (AMD EPYC 9R45).", "Our DFT code, r²SCAN single point with band energies, 2 runs (10 atoms, 36 k-points): 14 s (bands at 4 k-points) and 42 s (bands at 60 k-points) on 4 vCPUs (Intel Xeon).", "Our DFT code, HSE06 single point (10 atoms, 48 k-points): 87 s on 16 vCPUs (AMD EPYC).", "Our DFT code, r²SCAN single point with band energies (10 atoms, 100 k-points, bands at 4 k-points): 13 s on 4 vCPUs (AMD EPYC).", "Our DFT code, r²SCAN DFPT Γ-point phonons, permittivity and Born charges with their ground state (10 atoms, 64 k-points, 432-point k-mesh for the density and further k-points of its own for the field's response): 2.0 min on 16 vCPUs (AMD EPYC).", "pydefect, finite-size charge corrections, 10 runs: 2 to 3 s each on 4 vCPUs, summing to 22 s.", "Its runs, timed or not, include those on the perfect crystal, and any on an element, but not those behind its hull of competing phases."]}}